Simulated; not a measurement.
{"formula": "MgGe(BO3)2", "space_group": "R-3", "property": "band gap under pressure", "method": {"name": "r²SCAN, from cells of slightly less and more volume with the shape and atoms relaxed, at 0 K", "program": "dft", "known_error": "In our tests of r²SCAN on nine mostly stiff crystals without moments, the gap's dE/d ln V was on average 1.0 eV from the measured one and its dE/dP 7 meV per GPa, though a soft crystal's error per GPa can be many times that."}, "notes": ["The remaining notes are on the crystal's structure and ground state.", "The gap in r²SCAN is typically 20 to 30% too narrow, by our tests."], "values": {"gap_slope_with_pressure_meV_per_GPa": 28.0, "gap_slope_with_log_volume_eV": -4.49, "least_direct_gap_slope_with_log_volume_eV": -9.04, "hydrostatic_bulk_modulus_GPa": 161}, "structure": {"cell": {"a": 4.573, "c": 14.405}, "sites": [["Mg", "3a", 0, 0, 0], ["Ge", "3b", 0, 0, 0.5], ["B", "6c", 0, 0, 0.2418], ["O", "18f", 0.0219, 0.3112, 0.2441]], "relaxed_in": "r²SCAN", "starting_structure": "a calculated one, made by putting other elements into a structure from the Materials Project or the Crystallography Open Database and relaxing it with the learned potential PET-OMat"}, "ground_state": {"method": "r²SCAN", "program": "dft", "energy_above_hull_meV_per_atom": 0, "band_gap_eV": 5.4, "magnetic_order": "none"}, "notes_on_the_results": {"notes": ["With 2% less and more volume (steps of 0.02 in ln V), and the shape and atoms relaxed, the pressure changes by +3.37 and −3.06 GPa, which is a bulk modulus of 161 GPa. Each 1% of volume changes a by 0.23% and c by 0.54%.", "The r²SCAN gap changes by +89 meV when squeezed and by −91 meV when stretched, so dE/d ln V is −4.49 eV and dE/dP is 28.0 meV per GPa.", "The least direct gap changes by +183 meV when squeezed and by −178 meV when stretched, so its dE/d ln V is −9.04 eV and its dE/dP is 56.3 meV per GPa."]}, "run_times": {"this_property": ["r²SCAN relaxation in a fixed cell, 5 runs (10 atoms, 448 k-points): from 7 s (2 steps) to 8 s (1 step) on 16 vCPUs (AMD EPYC), summing to 39 s.", "r²SCAN single point with band energies, 3 runs (10 atoms, 100 k-points): from 7 s (bands at 37 k-points) to 8 s (bands at 64 k-points) on 4 vCPUs (AMD EPYC), summing to 22 s.", "Together these used 12 vCPU-minutes."]}}